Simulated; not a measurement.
{"material": "amorphous Al₀.₈Nb₀.₂O₁.₇ on 4H-SiC", "family": "amorphous insulators on GaN and silicon carbide", "design": {"channel": "4H-SiC", "host": "Al", "guest": "Nb", "share": 0.2, "nitrogen": 0}, "what": "one cell of amorphous Al₀.₈Nb₀.₂O₁.₇", "formula": "Al35Nb9O75", "method": "Quenched from the melt with the learned potential PET-MAD, which also gave the vibrations, and relaxed with its cell in r²SCAN (our DFT code). The gap with vibrations is from one snapshot, so its difference from the gap at rest is noisy. A gap is at Γ. It passes over one filled level for every 20 anions, and up to as many empty ones that are spread over fewer than ten atoms. Our DFT code is version 0.2.0, and VASP is version 6.6.1, in our patched build r10. PET-MAD gives forces in two ways, as the gradient of its energy and by a quicker direct prediction, which needn't agree with it. This cell was quenched with the gradient, and the glasses in the method's own check against measurements with the direct forces. The optical permittivity is from r²SCAN in VASP.", "check_against_measurements": {"summary": "Barriers for holes were compared with 18 photoemission values from three groups, mostly of simple oxides on GaN. A change of insulator within one group's values was 0.63 eV off, against 1.03 eV for predicting no change, but among the metal oxides alone it was hardly better than predicting no change. Barriers for electrons failed the same check (1.6 eV off, no better than no change), and oxynitrides, the interface's own dipole and the other properties are unchecked.", "properties": {"barrier for holes": {"bar": "missed, with an error in a change of 0.63 eV, where 0.5 was allowed and predicting no change gives 1.03", "least_change_taken_as_resolved": "0.65 eV"}}, "failed": {"barrier for electrons": "an error in a change of 1.63 eV, against a bar of 0.50 and 1.60 for predicting no change"}}, "known_limit": "Against 12 measured cases on GaN and SiC, ten of this method's conduction edges were within about 0.8 eV, as often high as low. MgO's was about 3 eV too low, and that of an oxide of Al and Ti 1.5 eV too high. So a change in the barrier for electrons between insulators was no better than predicting none.", "caveats": ["By our own rule, a cell is partly crystallised if its cations' strongest Bragg peak is over half a perfect crystal's. Glassy ones have 0.15 to 0.4 of it, and some lie between.", "The hybrid's gaps of these glasses can miss those of real films by about 2 eV either way. Silica's is 9.9 eV against a measured 8.9 (Afanas'ev and Stesmans, 2000), and MgO's barriers on GaN are 2.3 eV for holes and 0.1 for electrons, against a measured 1.2 and 2.8 (Supardan and colleagues, 2019)."], "quench_ps": 13.8, "partly_crystallised": false, "density_g_cm3": 3.353, "optical_permittivity_zz": 3.075, "gap_ev": {"r2scan": 4.049, "hse06": 5.206, "dielectric_dependent_pbe0": 6.717, "dielectric_dependent_pbe0_with_vibrations": 6.463}, "cations": {"Al": {"anions_around": 4.429, "median_bond_angstrom": 1.796}, "Nb": {"anions_around": 5.778, "median_bond_angstrom": 1.959}}, "largest_force_left_ev_angstrom": 0.064, "structure_from_learned_potential": {"lattice_angstrom": [[11.45, 0.0, 0.0], [0.0, 11.45, 0.0], [0.0, 0.0, 11.45]], "sites_fractional": [["O", 0.6549, 0.9852, 0.3779], ["Al", 0.8725, 0.9218, 0.221], ["Nb", 0.6158, 0.0431, 0.9111], ["Al", 0.9187, 0.166, 0.5974], ["Nb", 0.2903, 0.1621, 0.2096], ["O", 0.1549, 0.6075, 0.0139], ["O", 0.3907, 0.7456, 0.074], ["O", 0.5593, 0.9178, 0.9888], ["O", 0.0954, 0.372, 0.9954], ["Al", 0.5531, 0.3352, 0.5724], ["O", 0.918, 0.5163, 0.0764], ["Al", 0.8228, 0.4106, 0.0129], ["O", 0.0218, 0.8797, 0.2085], ["O", 0.6485, 0.4445, 0.4842], ["Al", 0.5523, 0.0065, 0.261], ["Al", 0.0721, 0.4965, 0.0826], ["O", 0.6845, 0.2441, 0.3294], ["Al", 0.7367, 0.8636, 0.4715], ["O", 0.2213, 0.3769, 0.5327], ["Al", 0.6302, 0.5208, 0.1542], ["O", 0.5838, 0.6581, 0.1766], ["O", 0.6788, 0.3017, 0.676], ["O", 0.0012, 0.9639, 0.7689], ["O", 0.2548, 0.1798, 0.0322], ["O", 0.8008, 0.8585, 0.1024], ["O", 0.3758, 0.6281, 0.8829], ["Al", 0.5474, 0.2401, 0.2275], ["O", 0.2986, 0.5438, 0.4271], ["Nb", 0.4707, 0.8731, 0.5692], ["O", 0.2404, 0.6864, 0.5771], ["O", 0.4407, 0.758, 0.4626], ["O", 0.7941, 0.9155, 0.859], ["Al", 0.2781, 0.7107, 0.9753], ["O", 0.791, 0.1299, 0.5185], ["O", 0.2647, 0.1522, 0.392], ["O", 0.2934, 0.0043, 0.1965], ["O", 0.9947, 0.9976, 0.0058], ["O", 0.4674, 0.1292, 0.3152], ["Al", 0.5418, 0.7764, 0.0897], ["Nb", 0.198, 0.0516, 0.5122], ["O", 0.4459, 0.3746, 0.6774], ["O", 0.1126, 0.3155, 0.7394], ["Nb", 0.0004, 0.877, 0.6269], ["Al", 0.9877, 0.4008, 0.5041], ["Al", 0.1001, 0.3123, 0.2866], ["O", 0.1063, 0.1962, 0.1841], ["Al", 0.3146, 0.3921, 0.4094], ["Al", 0.7669, 0.543, 0.5122], ["Nb", 0.4264, 0.4915, 0.817], ["O", 0.5128, 0.1599, 0.9359], ["O", 0.6856, 0.4853, 0.0104], ["O", 0.9594, 0.6576, 0.2758], ["O", 0.3184, 0.2457, 0.8318], ["Al", 0.4226, 0.1593, 0.4702], ["O", 0.8432, 0.1361, 0.7329], ["O", 0.8374, 0.0726, 0.2431], ["Al", 0.9092, 0.5181, 0.2492], ["Al", 0.6789, 0.3961, 0.339], ["O", 0.4226, 0.2383, 0.1331], ["O", 0.583, 0.5383, 0.7897], ["O", 0.0293, 0.7877, 0.4599], ["O", 0.4867, 0.8821, 0.2076], ["Al", 0.7482, 0.1116, 0.3729], ["Al", 0.6741, 0.5911, 0.8967], ["O", 0.6451, 0.7236, 0.971], ["Al", 0.1066, 0.8333, 0.3306], ["Al", 0.108, 0.2194, 0.0297], ["O", 0.8797, 0.4798, 0.4223], ["O", 0.9888, 0.7315, 0.6993], ["O", 0.4441, 0.3202, 0.4473], ["O", 0.8559, 0.9071, 0.5704], ["O", 0.0254, 0.2877, 0.413], ["O", 0.7777, 0.6933, 0.4818], ["Nb", 0.8052, 0.7883, 0.953], ["O", 0.9167, 0.3187, 0.6164], ["Al", 0.9028, 0.7251, 0.394], ["Al", 0.8069, 0.3712, 0.7153], ["O", 0.7552, 0.4951, 0.2484], ["O", 0.053, 0.5245, 0.5777], ["O", 0.0274, 0.5318, 0.8204], ["O", 0.8304, 0.8541, 0.3485], ["O", 0.191, 0.7456, 0.8349], ["Al", 0.3072, 0.6937, 0.4286], ["O", 0.9818, 0.765, 0.9686], ["Al", 0.6823, 0.1449, 0.6453], ["Al", 0.0709, 0.6629, 0.8906], ["O", 0.1801, 0.9064, 0.6219], ["Al", 0.771, 0.152, 0.1232], ["O", 0.2547, 0.3363, 0.28], ["Al", 0.0608, 0.8697, 0.0581], ["O", 0.272, 0.4898, 0.7219], ["O", 0.5647, 0.3971, 0.2291], ["O", 0.3892, 0.9992, 0.501], ["O", 0.8131, 0.6464, 0.8597], ["Al", 0.2133, 0.5298, 0.5784], ["O", 0.2066, 0.8351, 0.0596], ["O", 0.5576, 0.1737, 0.5521], ["Al", 0.3887, 0.2466, 0.9727], ["O", 0.4274, 0.3987, 0.9478], ["O", 0.6287, 0.8641, 0.579], ["O", 0.3955, 0.8306, 0.7049], ["O", 0.8191, 0.291, 0.1037], ["Nb", 0.2688, 0.3052, 0.6941], ["O", 0.6198, 0.0461, 0.7482], ["O", 0.8644, 0.3768, 0.8606], ["Al", 0.2492, 0.7842, 0.6972], ["O", 0.771, 0.0998, 0.9744], ["O", 0.3023, 0.1675, 0.602], ["Al", 0.96, 0.5808, 0.6906], ["O", 0.051, 0.4454, 0.2288], ["O", 0.1482, 0.9679, 0.3891], ["O", 0.0442, 0.0834, 0.5701], ["Al", 0.0265, 0.3687, 0.8538], ["O", 0.01, 0.1969, 0.9091], ["Nb", 0.9161, 0.0607, 0.8739], ["Al", 0.3262, 0.8497, 0.1735], ["O", 0.6234, 0.1125, 0.1603], ["O", 0.821, 0.5185, 0.6564], ["O", 0.2488, 0.773, 0.3051]]}, "structure_after_r2scan": {"lattice_angstrom": [[11.378, -0.109, 0.105], [-0.109, 11.616, 0.19], [0.105, 0.19, 11.173]], "sites_fractional": [["O", 0.6411, 0.9812, 0.3961], ["Al", 0.8661, 0.9167, 0.2204], ["Nb", 0.6247, 0.0342, 0.8909], ["Al", 0.9425, 0.1858, 0.5315], ["Nb", 0.2971, 0.1605, 0.2045], ["O", 0.1567, 0.609, 0.0268], ["O", 0.3943, 0.7538, 0.0684], ["O", 0.5649, 0.9146, 0.9791], ["O", 0.1029, 0.3729, 0.9999], ["Al", 0.5549, 0.3375, 0.5744], ["O", 0.9239, 0.5072, 0.0821], ["Al", 0.8241, 0.4081, 0.0179], ["O", 0.0175, 0.8794, 0.2119], ["O", 0.6501, 0.4396, 0.4821], ["Al", 0.5431, 0.0037, 0.2707], ["Al", 0.0783, 0.4905, 0.092], ["O", 0.6824, 0.2403, 0.3298], ["Al", 0.7315, 0.8442, 0.4799], ["O", 0.1819, 0.4013, 0.5115], ["Al", 0.6342, 0.5225, 0.153], ["O", 0.5841, 0.6557, 0.1734], ["O", 0.6774, 0.2996, 0.6769], ["O", 0.9939, 0.9801, 0.7616], ["O", 0.259, 0.1819, 0.0263], ["O", 0.7946, 0.8534, 0.1001], ["O", 0.3706, 0.6224, 0.8909], ["Al", 0.5527, 0.2379, 0.2218], ["O", 0.3154, 0.557, 0.4321], ["Nb", 0.4821, 0.8931, 0.5894], ["O", 0.2363, 0.6962, 0.5758], ["O", 0.4321, 0.7963, 0.4716], ["O", 0.7871, 0.9174, 0.8516], ["Al", 0.2781, 0.7126, 0.9786], ["O", 0.7962, 0.135, 0.5157], ["O", 0.255, 0.1533, 0.3802], ["O", 0.3053, 0.0066, 0.187], ["O", 0.9829, 0.9919, 0.0068], ["O", 0.4622, 0.1333, 0.3171], ["Al", 0.5462, 0.7775, 0.0877], ["Nb", 0.2032, 0.0443, 0.5086], ["O", 0.4474, 0.3762, 0.6808], ["O", 0.1248, 0.3287, 0.7478], ["Nb", 0.9913, 0.8845, 0.624], ["Al", 0.0124, 0.4072, 0.5168], ["Al", 0.1064, 0.3038, 0.2937], ["O", 0.1103, 0.1939, 0.1871], ["Al", 0.3088, 0.4094, 0.4036], ["Al", 0.7756, 0.527, 0.5179], ["Nb", 0.4271, 0.5002, 0.8122], ["O", 0.5258, 0.152, 0.9223], ["O", 0.6922, 0.4892, 0.006], ["O", 0.9665, 0.652, 0.2807], ["O", 0.3261, 0.2233, 0.8181], ["Al", 0.4179, 0.171, 0.4719], ["O", 0.8061, 0.1399, 0.7573], ["O", 0.8321, 0.0637, 0.2488], ["Al", 0.9139, 0.5129, 0.2612], ["Al", 0.6789, 0.3898, 0.337], ["O", 0.4329, 0.2354, 0.1219], ["O", 0.5823, 0.551, 0.7799], ["O", 0.0229, 0.7972, 0.4586], ["O", 0.49, 0.8796, 0.2091], ["Al", 0.7375, 0.1051, 0.3763], ["Al", 0.6824, 0.592, 0.8837], ["O", 0.6522, 0.7202, 0.9609], ["Al", 0.1106, 0.8308, 0.3286], ["Al", 0.1131, 0.2219, 0.0295], ["O", 0.8912, 0.4675, 0.4276], ["O", 0.9858, 0.7421, 0.7023], ["O", 0.4289, 0.3291, 0.4551], ["O", 0.845, 0.9065, 0.5676], ["O", 0.0146, 0.2742, 0.4191], ["O", 0.7871, 0.6773, 0.4943], ["Nb", 0.8073, 0.792, 0.9479], ["O", 0.9318, 0.3073, 0.6228], ["Al", 0.9032, 0.7213, 0.3951], ["Al", 0.8147, 0.3478, 0.7209], ["O", 0.7576, 0.4959, 0.2514], ["O", 0.0402, 0.5404, 0.5962], ["O", 0.0269, 0.5385, 0.8321], ["O", 0.8138, 0.8377, 0.3449], ["O", 0.1909, 0.7458, 0.8398], ["Al", 0.3171, 0.706, 0.4317], ["O", 0.9809, 0.7643, 0.9721], ["Al", 0.6828, 0.1466, 0.6427], ["Al", 0.0717, 0.6628, 0.9025], ["O", 0.1761, 0.9104, 0.628], ["Al", 0.7678, 0.1439, 0.1245], ["O", 0.2585, 0.3432, 0.275], ["Al", 0.0588, 0.8718, 0.0573], ["O", 0.279, 0.4943, 0.7101], ["O", 0.5673, 0.3939, 0.2247], ["O", 0.388, 0.0179, 0.5196], ["O", 0.822, 0.6495, 0.8395], ["Al", 0.2006, 0.5445, 0.5812], ["O", 0.2055, 0.8377, 0.0605], ["O", 0.5573, 0.1836, 0.547], ["Al", 0.3996, 0.2377, 0.9595], ["O", 0.4252, 0.3903, 0.9334], ["O", 0.6268, 0.8266, 0.5925], ["O", 0.3919, 0.8355, 0.7149], ["O", 0.8056, 0.2858, 0.1068], ["Nb", 0.2777, 0.3084, 0.6934], ["O", 0.6003, 0.0265, 0.7198], ["O", 0.8714, 0.3722, 0.867], ["Al", 0.2448, 0.7893, 0.6974], ["O", 0.7684, 0.0867, 0.9815], ["O", 0.2812, 0.1846, 0.5881], ["Al", 0.9337, 0.5933, 0.7149], ["O", 0.0529, 0.4374, 0.2418], ["O", 0.1713, 0.956, 0.3847], ["O", 0.0389, 0.0702, 0.548], ["Al", 0.0326, 0.3817, 0.8574], ["O", 0.014, 0.1977, 0.9116], ["Nb", 0.9145, 0.0717, 0.8709], ["Al", 0.3295, 0.8525, 0.1697], ["O", 0.6214, 0.1052, 0.1692], ["O", 0.8174, 0.4985, 0.6669], ["O", 0.2518, 0.7702, 0.3001]]}, "run_times": ["r²SCAN and HSE06 on the channel's crystal in our DFT code (8 atoms): 8 s on 16 vCPUs (Intel Xeon).", "melt and quench of the insulator on the channel with PET-MAD, 10 runs (288 atoms): 848 to 2,480 s each on 16 vCPUs (AMD EPYC, Intel Xeon).", "r²SCAN relaxation of the stack in our DFT code, 10 runs (384 atoms): 169 to 578 s each on 16 vCPUs (Intel Xeon).", "melt, quench and vibrations of the glass with PET-MAD, on its energy's gradient, 6 runs (119 atoms): 3,544 to 3,651 s each on 4 vCPUs (AMD EPYC).", "r²SCAN relaxation of the glass in our DFT code, 6 runs (119 atoms): 102 to 471 s each on 16 vCPUs (AMD EPYC, Intel Xeon).", "levels of the glass in our DFT code, once with HSE06 and twice with dielectric-dependent PBE0, 6 runs (119 atoms): 171 to 263 s each on 16 vCPUs (AMD EPYC)."]}